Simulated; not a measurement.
{"formula": "AgCrTe2", "space_group": "R3m", "property": "spontaneous polarisation and its reversal", "method": {"name": "r²SCAN+rVV10, with a search for a non-polar structure from which the Berry phase could be followed, at 0 K", "program": "The DFT code, with our own scripts for that search", "known_error": "The error of these figures isn't known, since our tests against measurement counted no such run."}, "notes": ["The values leave out spin–orbit coupling.", "The remaining notes are on the crystal's structure and ground state.", "r²SCAN+rVV10 can choose the wrong magnetic order, or give one to a crystal that really has none."], "caution": "The crystal's structure or ground state is in some doubt; see the notes after the results.", "structure": {"cell": {"a": 4.056, "c": 21.766}, "sites": [["Ag", "3a", 0, 0, 0], ["Cr", "3a", 0, 0, 0.1455], ["Te", "3a", 0, 0, 0.4092], ["Te", "3a", 0, 0, 0.877]], "relaxed_in": "r²SCAN+rVV10", "starting_structure": "a calculated one from the Materials Project"}, "values": {"spontaneous_polarisation_μC_per_cm2": null, "switching_barrier_upper_bound_meV_per_atom": null, "polar_well_depth_upper_bound_meV_per_atom": null, "ideal_switching_field_upper_bound_MV_per_cm": null}, "ground_state": {"method": "r²SCAN+rVV10", "program": "dft", "energy_above_hull_meV_per_atom": 39, "magnetic_order": "antiferromagnetic"}, "notes_on_the_results": {"notes": ["No polarisation or barrier is given. The reference is a non-polar structure halfway to the reversed crystal, but it came out with no gap, or one under 0.15 eV, which in a magnet may be a failing of the calculation. Routes that move the atoms far, as a large turn of a group does, or that shear the cell much, as sliding layers do, aren't tried.", "Relaxed with its symmetry held, the reference has space group P-3m1, and came out 3.6 meV per atom above the crystal.", "With its own axes and origin, it has a = 4.124 Å and c = 6.472 Å, with Ag at 1a (0, 0, 0), Cr at 1b (0, 0, 0.5) and Te at 2d (1/3, 2/3, 0.2758).", "The calculations for this reference didn't settle, so no depth is given for the polar well.", "The remaining notes are on the crystal's structure and ground state.", "Calculated moments can open a gap as narrow as this crystal's in one that is really a metal, as r²SCAN's do in TaSe₂, though a real gap may also be wider."]}, "run_times": {"this_property": ["r²SCAN+rVV10 relaxation, 3 runs (8 atoms, spin-polarised): from 46 s (98 k-points, 6 steps) to 3.5 min (96 k-points, 16 steps) on 16 vCPUs (AMD EPYC), summing to 5.9 min.", "r²SCAN+rVV10 single point with band energies, 4 runs (8 atoms, 225 k-points, spin-polarised): from 31 s (bands at 7 k-points) to 47 s (bands at 91 k-points) on 16 vCPUs (AMD EPYC), summing to 2.5 min.", "Together these used 2.2 vCPU-hours."]}}